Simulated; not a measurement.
{"formula": "PbCrTeO6", "space_group": "C2", "property": "altermagnetism and spin splitting", "method": {"name": "r²SCAN", "program": "dft", "known_error": "Its classing of a given order agreed with a second analysis for all 137 antiferromagnets in our tests, so it is as sure as the calculated order and structure."}, "notes": ["These values belong to the calculated collinear order, which may well not be the real one, and another order would have others.", "In the calculated order, spins are opposed in half of the Cr–Cr pairs at 5.11 Å and in all at 5.19 Å. The real crystal's pattern can be another.", "The values leave out spin–orbit coupling.", "The remaining notes are on the crystal's structure and ground state.", "r²SCAN can choose the wrong magnetic order, or give one to a crystal that really has none."], "caution": "The crystal's structure or ground state is in some doubt; see the notes after the results.", "values": {"is_altermagnet": false, "largest_spin_moment_within_a_sphere_μB": 1.65}, "structure": {"cell": {"a": 5.195, "b": 8.806, "c": 5.386, "beta": 91.21}, "sites": [["Pb", "2a", 0, 0, 0], ["Cr", "2b", 0, 0.6675, 0.5], ["Te", "2b", 0, 0.3258, 0.5], ["O", "4c", 0.1176, 0.4936, 0.6988], ["O", "4c", 0.1919, 0.1837, 0.7019], ["O", "4c", 0.1927, 0.7955, 0.7009]], "relaxed_in": "r²SCAN", "starting_structure": "a calculated one from the Alexandria database"}, "ground_state": {"method": "r²SCAN", "program": "dft", "energy_above_hull_meV_per_atom": 18, "magnetic_order": "antiferromagnetic"}, "notes_on_the_results": {"notes": ["It isn't an altermagnet, since a translation takes one spin's atoms to the other's, which makes the two spins' bands the same at every k-point. None of the orders that were searched is one.", "The remaining notes are on the crystal's structure and ground state.", "Without a U, the gap in r²SCAN of a compound with moments on an open d shell can be several times too narrow."]}}